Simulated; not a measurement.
{"material": "amorphous SiO₂/largely crystalline HfO₂ with an oxide layer of 75% Ga and 25% Ti", "family": "dipole layers between amorphous silica and largely crystalline hafnia", "design": {"dopant": "Ga", "codopant": "Ti", "share": 25}, "added_cations_1e14_per_cm2": {"Ga": 5.44, "Ti": 1.81}, "method": "Learned potentials made this structure. NEP89 quenched the two films, and PET-MAD relaxed them, and then, with every mass set to 25 u, melted the middle of the stack at 5000 K, held it at 3200 K for 4.5 ps, cooled it to 1400 K in 9 ps and then to 100 K, and relaxed it. r²SCAN at 500 eV (PAW, Γ point, dipole correction) then relaxed it for up to 12 steps, towards 0.12 eV/Å. Atoms tagged 0 stayed where the potentials put them, and those tagged 2 moved as one body. The undoped stacks' and crystalline oxides' values were calculated beforehand in the DFT code, with the same PAW files. A threshold shift is the vacuum step of a blank, which is the same stack with a layer of HfO₂, less this stack's.", "check_against_measurements": "This method missed its check: for six elements, differences between mean shifts were 0.32 V off, where 0.25 was allowed and predicting no change gives 0.44. That supports a large change's direction, and not its size. The other quantities are unchecked. No measured shift was compared for Ga. Measured with Ti alone, in other stacks: about +0.25 V for 1 nm of its oxide (Maeng et al., Applied Physics Letters 96, 082905, 2010).", "limits": "There is no silicon channel, gate metal or fixed charge, and the layer was put at the interface by hand. The potentials have no explicit long-range electrostatics. PET-MAD's energies favour large dipoles more than r²SCAN's do, so it probably exaggerates differences between layers. The slab's free faces can set its gap. The melt's height is fixed by an assumed volume for each oxide, which the added thickness mostly repeats.", "note": "This is one small glass. Its step scatters from glass to glass by 0.6 to 1.2 V, depending on the layer, so only the mean of many is a prediction. A state's shares are as the DFT code divides it among the atoms, and another division would give other shares.", "zero_of_the_shifts": "The blank only adds HfO₂ to HfO₂, which should shift nothing, yet its vacuum step lies 0.26 ± 0.05 V from that of the stack with no layer, for an unknown cause. So the zero of these shifts is unsure by about that much, and those from the blank were mostly more negative than the measured ones.", "threshold_shift_of_all_cells_V": {"mean": 0.077, "standard_error": 0.066, "cells": 128, "mean_from_the_stack_with_no_layer": 0.342}, "r2SCAN": {"vacuum_step_hafnia_less_silica_eV": -1.654, "slab_gap_eV": 3.33, "highest_filled_state_shares": {"O": 0.96, "Si": 0.0, "Hf": 0.03, "Ga": 0.01, "Ti": 0.0}, "lowest_empty_state_shares": {"O": 0.2, "Si": 0.0, "Hf": 0.05, "Ga": 0.0, "Ti": 0.75}, "threshold_shift_V": 0.92, "largest_force_left_eV_per_angstrom": 0.116, "dopants": {"Ga": {"effective_coordination_number": 3.89, "oxygen_bond_angstrom": 1.847, "share_of_its_oxygens_on_Si": 0.61, "share_of_its_oxygens_on_Hf": 0.5}, "Ti": {"effective_coordination_number": 4.71, "oxygen_bond_angstrom": 1.901, "share_of_its_oxygens_on_Si": 0.1, "share_of_its_oxygens_on_Hf": 0.9}}, "Si_O_Si_bridges": 40, "oxygens_on_one_Si": 16, "O_O_bonds": 0}, "structure_from_the_learned_potentials": {"cell_angstrom": [10.5, 10.5, 29.0], "elements": "O O Si O O O O O O O Si O O O Si Si O O Si Si O O Si Si O O Si O Si Si O Si Si Si Si Si O Si Si O Si O Si O O O O O Si O O O O O O Si O O O O O O O Si O O Si O O O O O O Hf Hf Hf O O O Hf O O O O O Hf O O O Hf Hf Hf O O O Hf O O O O O Hf O O O O O O O Hf O O O O Hf O Hf O O Hf Hf O O O Hf O O O O O Hf O Hf Hf Hf Hf O Hf O O O Hf O Hf O Ga O O O Ga O O O Ti Ga O Ti O O Ga O Ga O O Ga", "tags": "101000101101001011110110100000111000111111111010111100001000001000010111221122212111221111121222212112122121221211111212211122222221111211122221111111111111111111111", "positions_angstrom": [[8.406, 8.72, 10.183], [10.096, 2.97, 6.234], [1.876, 10.338, 11.315], [10.276, 7.886, 8.357], [8.275, 9.634, 7.713], [0.673, 5.413, 7.475], [8.452, 5.006, 10.549], [6.567, 9.819, 5.568], [1.244, 6.152, 9.852], [0.926, 0.215, 12.574], [7.968, 6.648, 6.582], [8.221, 3.845, 13.234], [10.433, 0.871, 7.778], [6.603, 4.826, 8.575], [4.47, 6.342, 13.418], [10.237, 1.318, 6.223], [9.546, 1.638, 13.617], [8.543, 5.935, 14.972], [5.212, 0.841, 12.747], [4.593, 3.808, 11.75], [8.426, 7.992, 5.727], [2.993, 1.003, 10.961], [2.154, 7.442, 15.162], [3.906, 7.888, 8.133], [5.117, 2.299, 12.004], [9.047, 0.356, 5.599], [1.273, 0.52, 8.609], [5.052, 3.951, 6.753], [8.095, 9.594, 6.101], [8.754, 8.41, 8.665], [7.634, 2.832, 10.085], [4.254, 8.665, 11.294], [3.121, 2.282, 9.905], [2.573, 0.771, 6.069], [4.541, 2.48, 7.204], [5.128, 10.182, 6.234], [10.291, 5.332, 12.642], [9.978, 0.087, 13.351], [8.867, 8.449, 11.719], [7.966, 7.297, 12.409], [6.992, 4.355, 10.035], [4.668, 7.317, 12.103], [1.651, 2.927, 15.507], [3.249, 3.611, 10.838], [1.436, 1.361, 15.292], [2.347, 10.496, 7.505], [6.6, 0.963, 13.545], [4.578, 6.407, 7.984], [9.149, 3.497, 10.154], [10.252, 2.94, 11.156], [5.76, 4.626, 10.995], [0.821, 6.563, 15.453], [7.896, 7.128, 8.152], [5.435, 1.147, 6.916], [3.135, 2.264, 6.408], [9.962, 4.317, 7.196], [5.12, 9.972, 11.845], [4.354, 2.448, 8.81], [2.32, 7.533, 7.894], [6.473, 6.124, 6.225], [8.878, 5.3, 6.472], [1.109, 0.936, 5.388], [4.248, 8.433, 9.668], [0.96, 6.769, 8.369], [9.624, 3.639, 8.643], [4.681, 8.892, 7.119], [5.628, 5.337, 7.376], [1.78, 2.03, 9.048], [3.78, 10.468, 5.31], [10.439, 8.047, 11.731], [9.633, 2.122, 18.12], [1.05, 10.117, 9.916], [5.719, 5.658, 21.68], [6.974, 2.156, 23.261], [7.764, 2.268, 14.5], [5.672, 2.344, 19.648], [8.442, 5.66, 21.866], [5.72, 2.157, 21.679], [5.682, 0.407, 23.636], [3.262, 7.57, 18.436], [5.68, 7.413, 23.635], [9.646, 7.383, 19.989], [7.872, 8.193, 16.213], [8.846, 9.91, 12.416], [0.427, 3.909, 23.628], [9.558, 7.408, 22.154], [2.222, 9.439, 18.822], [6.911, 7.334, 19.7], [6.9, 1.019, 18.849], [3.529, 0.358, 18.316], [10.132, 5.078, 16.01], [6.976, 9.155, 23.261], [3.021, 6.642, 14.043], [3.194, 2.159, 21.875], [5.722, 9.153, 21.678], [9.557, 3.908, 22.153], [0.428, 0.408, 23.628], [6.863, 3.774, 18.873], [8.444, 9.157, 21.867], [3.011, 7.59, 16.515], [4.041, 5.553, 18.035], [4.306, 7.411, 22.166], [10.138, 8.853, 17.585], [8.124, 7.406, 23.684], [2.869, 3.908, 23.688], [2.12, 1.805, 18.681], [5.681, 3.911, 23.636], [10.199, 0.366, 20.032], [8.121, 3.908, 23.68], [1.719, 9.157, 23.261], [9.755, 4.014, 20.095], [0.427, 7.408, 23.628], [4.797, 9.104, 18.254], [1.516, 7.037, 19.288], [5.702, 5.657, 19.324], [6.229, 2.599, 15.828], [0.375, 2.307, 19.551], [0.47, 5.652, 21.672], [4.484, 2.279, 17.986], [1.72, 5.656, 23.26], [6.976, 5.658, 23.261], [8.716, 3.479, 15.996], [6.799, 6.168, 17.483], [8.138, 0.804, 16.149], [9.557, 0.409, 22.155], [3.192, 9.161, 21.875], [2.868, 0.409, 23.69], [3.192, 5.66, 21.874], [0.467, 2.156, 21.673], [8.123, 0.407, 23.683], [4.308, 0.409, 22.166], [1.617, 4.277, 19.39], [8.342, 7.378, 18.257], [0.362, 9.032, 19.457], [6.259, 9.39, 19.543], [4.308, 3.911, 22.164], [4.632, 0.469, 20.053], [3.05, 3.776, 18.05], [3.798, 0.341, 16.333], [0.469, 9.154, 21.673], [8.44, 2.157, 21.867], [1.721, 2.158, 23.26], [2.866, 7.408, 23.689], [7.852, 2.391, 17.52], [1.195, 3.788, 16.852], [10.127, 3.387, 12.924], [2.709, 9.015, 11.688], [9.897, 9.792, 14.768], [7.922, 9.313, 18.522], [6.958, 6.621, 15.684], [9.799, 5.772, 17.9], [3.267, 3.208, 15.802], [1.95, 8.937, 14.576], [0.316, 5.572, 19.614], [8.488, 5.718, 13.109], [5.693, 6.516, 14.443], [8.966, 9.648, 16.324], [0.719, 3.748, 14.438], [4.027, 0.936, 13.924], [2.62, 0.025, 14.89], [4.422, 7.173, 20.05], [0.439, 6.392, 11.376], [4.435, 3.984, 20.018], [4.324, 4.747, 13.022], [4.595, 1.894, 15.642]]}, "structure_after_r2SCAN": {"cell_angstrom": [10.5, 10.5, 29.0], "elements": "O O Si O O O O O O O Si O O O Si Si O O Si Si O O Si Si O O Si O Si Si O Si Si Si Si Si O Si Si O Si O Si O O O O O Si O O O O O O Si O O O O O O O Si O O Si O O O O O O Hf Hf Hf O O O Hf O O O O O Hf O O O Hf Hf Hf O O O Hf O O O O O Hf O O O O O O O Hf O O O O Hf O Hf O O Hf Hf O O O Hf O O O O O Hf O Hf Hf Hf Hf O Hf O O O Hf O Hf O Ga O O O Ga O O O Ti Ga O Ti O O Ga O Ga O O Ga", "tags": "101000101101001011110110100000111000111111111010111100001000001000010111221122212111221111121222212112122121221211111212211122222221111211122221111111111111111111111", "positions_angstrom": [[8.413, 8.74, 10.178], [10.096, 2.97, 6.234], [1.869, 10.362, 11.308], [10.276, 7.886, 8.357], [8.275, 9.634, 7.713], [0.673, 5.413, 7.475], [8.438, 5.017, 10.533], [6.567, 9.819, 5.568], [1.249, 6.168, 9.856], [0.927, 0.267, 12.568], [7.968, 6.648, 6.582], [8.203, 3.901, 13.195], [10.433, 0.871, 7.778], [6.603, 4.826, 8.575], [4.427, 6.372, 13.392], [10.237, 1.318, 6.223], [9.533, 1.689, 13.607], [8.513, 5.993, 14.934], [5.205, 0.877, 12.72], [4.566, 3.835, 11.727], [8.426, 7.992, 5.727], [2.985, 1.023, 10.953], [2.113, 7.509, 15.11], [3.906, 7.888, 8.133], [5.108, 2.333, 11.975], [9.047, 0.356, 5.599], [1.273, 0.52, 8.609], [5.052, 3.951, 6.753], [8.095, 9.594, 6.101], [8.754, 8.41, 8.665], [7.615, 2.842, 10.086], [4.242, 8.695, 11.281], [3.111, 2.294, 9.889], [2.573, 0.771, 6.069], [4.541, 2.48, 7.204], [5.128, 10.182, 6.234], [10.282, 5.37, 12.61], [9.974, 0.144, 13.332], [8.877, 8.492, 11.712], [7.96, 7.353, 12.4], [6.978, 4.363, 10.038], [4.648, 7.343, 12.084], [1.623, 3.006, 15.473], [3.227, 3.63, 10.815], [1.422, 1.437, 15.272], [2.347, 10.496, 7.505], [6.593, 0.996, 13.521], [4.578, 6.407, 7.984], [9.133, 3.5, 10.145], [10.234, 2.948, 11.149], [5.744, 4.653, 10.992], [0.771, 6.642, 15.388], [7.896, 7.128, 8.152], [5.435, 1.147, 6.916], [3.135, 2.264, 6.408], [9.962, 4.317, 7.196], [5.11, 10.003, 11.825], [4.354, 2.448, 8.81], [2.32, 7.533, 7.894], [6.473, 6.124, 6.225], [8.878, 5.3, 6.472], [1.109, 0.936, 5.388], [4.24, 8.455, 9.66], [0.96, 6.769, 8.369], [9.624, 3.639, 8.643], [4.681, 8.892, 7.119], [5.628, 5.337, 7.376], [1.77, 2.036, 9.039], [3.78, 10.468, 5.31], [10.446, 8.089, 11.741], [9.59, 2.217, 18.095], [1.041, 10.125, 9.918], [5.686, 5.775, 21.646], [6.941, 2.273, 23.227], [7.738, 2.333, 14.454], [5.626, 2.449, 19.606], [8.409, 5.777, 21.832], [5.686, 2.274, 21.645], [5.649, 0.524, 23.602], [3.205, 7.678, 18.398], [5.647, 7.53, 23.602], [9.591, 7.497, 19.95], [7.861, 8.258, 16.15], [8.853, 9.96, 12.395], [0.394, 4.026, 23.594], [9.525, 7.525, 22.12], [2.16, 9.555, 18.754], [6.872, 7.427, 19.668], [6.847, 1.12, 18.806], [3.478, 0.466, 18.277], [10.097, 5.154, 15.974], [6.943, 9.272, 23.227], [2.977, 6.686, 14.005], [3.161, 2.276, 21.842], [5.689, 9.27, 21.644], [9.523, 4.025, 22.119], [0.395, 0.525, 23.594], [6.819, 3.871, 18.831], [8.411, 9.274, 21.834], [2.939, 7.645, 16.482], [3.995, 5.66, 18.018], [4.273, 7.528, 22.132], [10.065, 8.961, 17.581], [8.09, 7.524, 23.65], [2.835, 4.026, 23.654], [2.104, 1.938, 18.677], [5.647, 4.028, 23.602], [10.175, 0.484, 20.0], [8.088, 4.025, 23.646], [1.686, 9.274, 23.227], [9.721, 4.129, 20.059], [0.393, 7.525, 23.594], [4.733, 9.209, 18.197], [1.474, 7.169, 19.286], [5.657, 5.758, 19.279], [6.2, 2.676, 15.773], [0.339, 2.423, 19.512], [0.437, 5.769, 21.638], [4.454, 2.38, 17.932], [1.687, 5.773, 23.226], [6.942, 5.775, 23.227], [8.68, 3.555, 15.957], [6.755, 6.27, 17.443], [8.12, 0.895, 16.112], [9.524, 0.526, 22.121], [3.158, 9.278, 21.841], [2.834, 0.526, 23.656], [3.159, 5.777, 21.84], [0.434, 2.273, 21.64], [8.09, 0.524, 23.649], [4.275, 0.526, 22.133], [1.563, 4.412, 19.305], [8.298, 7.485, 18.219], [0.324, 9.142, 19.432], [6.18, 9.47, 19.494], [4.275, 4.028, 22.13], [4.581, 0.576, 20.013], [3.011, 3.876, 18.0], [3.765, 0.424, 16.3], [0.436, 9.271, 21.639], [8.407, 2.274, 21.833], [1.688, 2.275, 23.226], [2.833, 7.526, 23.655], [7.814, 2.484, 17.479], [1.164, 3.869, 16.815], [10.108, 3.435, 12.897], [2.702, 9.041, 11.682], [9.903, 9.859, 14.757], [7.82, 9.398, 18.444], [6.937, 6.693, 15.636], [9.78, 5.881, 17.852], [3.24, 3.29, 15.764], [1.948, 9.007, 14.532], [0.266, 5.692, 19.57], [8.488, 5.769, 13.071], [5.648, 6.536, 14.42], [8.925, 9.735, 16.286], [0.686, 3.812, 14.409], [4.013, 0.998, 13.885], [2.604, 0.104, 14.843], [4.384, 7.302, 20.01], [0.457, 6.444, 11.376], [4.401, 4.086, 19.99], [4.273, 4.779, 12.994], [4.568, 1.969, 15.61]]}, "run_times": ["melt and quench of 2 cells with the learned potential PET-MAD, 64 runs (165 atoms): 2,139 to 5,651 s each on 4 vCPUs (AMD EPYC, Intel Xeon).", "r²SCAN relaxation, 128 runs (165 atoms): 107 to 778 s each on 16 vCPUs (AMD EPYC, Intel Xeon).", "HSE06 single point, 4 runs (165 atoms): 545 to 797 s each on 16 vCPUs (AMD EPYC)."]}